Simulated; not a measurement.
{"formula": "BaAu2SnS4", "space_group": "I222", "property": "band gap under pressure", "method": {"name": "r²SCAN+rVV10, from cells of slightly less and more volume with the shape and atoms relaxed, at 0 K", "program": "dft", "known_error": "In our tests of r²SCAN on nine mostly stiff crystals without moments, the gap's dE/d ln V was on average 1.0 eV from the measured one and its dE/dP 7 meV per GPa, though a soft crystal's error per GPa can be many times that."}, "notes": ["The slopes leave out spin–orbit coupling, which can change them."], "caution": "The crystal's structure or ground state is in some doubt; see the notes after the results.", "values": {"gap_slope_with_pressure_meV_per_GPa": -134, "gap_slope_with_log_volume_eV": 4.57, "least_direct_gap_slope_with_log_volume_eV": 4.53, "hydrostatic_bulk_modulus_GPa": 34.1}, "structure": {"cell": {"a": 6.533, "b": 7.811, "c": 8.136}, "sites": [["Ba", "2a", 0, 0, 0], ["Au", "4j", 0, 0.5, 0.1806], ["Sn", "2c", 0, 0, 0.5], ["S", "8k", 0.2125, 0.1758, 0.323]], "relaxed_in": "r²SCAN+rVV10", "starting_structure": "a calculated one, made by putting other elements into a structure from the Materials Project or the Crystallography Open Database and relaxing it with the learned potential PET-OMat"}, "ground_state": {"method": "r²SCAN+rVV10", "program": "dft", "energy_above_hull_meV_per_atom": 24, "band_gap_eV": 0.99, "band_gap_with_spin_orbit_eV": 0.94, "magnetic_order": "none"}, "notes_on_the_results": {"notes": ["With 2% less and more volume (steps of 0.02 in ln V), and the shape and atoms relaxed, the pressure changes by +0.72 and −0.64 GPa, which is a bulk modulus of 34.1 GPa. Each 1% of volume changes a by 0.11%, b by 0.51% and c by 0.38%.", "The r²SCAN+rVV10 gap changes by −95 meV when squeezed and by +88 meV when stretched, so dE/d ln V is 4.57 eV and dE/dP is −134.0 meV per GPa.", "The least direct gap changes by −93 meV when squeezed and by +88 meV when stretched, so its dE/d ln V is 4.53 eV and its dE/dP is −132.9 meV per GPa.", "The remaining notes are on the crystal's structure and ground state.", "The crystal lies 24 meV per atom above another structure of this formula, one from OQMD in space group C222_1.", "At its size, the gap in r²SCAN+rVV10 is typically 20 to 40% too narrow, by our tests, and can be under half the real one."]}, "run_times": {"this_property": ["r²SCAN+rVV10 relaxation in a fixed cell, 6 runs (8 atoms, 192 k-points): from 8 s (1 step) to 14 s (5 steps) on 16 vCPUs (AMD EPYC), summing to 73 s.", "r²SCAN+rVV10 single point with band energies, 3 runs (8 atoms, bands at 37 k-points): from 13 s (45 k-points) to 16 s (108 k-points) on 4 vCPUs (AMD EPYC), summing to 44 s.", "Together these used 22 vCPU-minutes."]}}